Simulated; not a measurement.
{"formula": "RbPdVS4", "space_group": "I4/mcm", "property": "band gap under pressure", "method": {"name": "r²SCAN+rVV10, from cells of slightly less and more volume with the shape and atoms relaxed, at 0 K", "program": "dft", "known_error": "In our tests of r²SCAN on nine mostly stiff crystals without moments, the gap's dE/d ln V was on average 1.0 eV from the measured one and its dE/dP 7 meV per GPa, though a soft crystal's error per GPa can be many times that."}, "notes": ["The remaining notes are on the crystal's structure and ground state.", "The gap in r²SCAN+rVV10 is typically 20 to 30% too narrow, by our tests."], "caution": "Some of these results are doubtful; see the notes after them.", "values": {"gap_slope_with_pressure_meV_per_GPa": -50.3, "gap_slope_with_log_volume_eV": 0.92, "least_direct_gap_slope_with_log_volume_eV": 0.7, "hydrostatic_bulk_modulus_GPa": 18.3}, "structure": {"cell": {"a": 8.245, "c": 11.448}, "sites": [["Rb", "4a", 0, 0, 0.25], ["Pd", "4d", 0, 0.5, 0], ["V", "4b", 0, 0.5, 0.25], ["S", "16l", 0.1477, 0.6477, 0.1375]], "relaxed_in": "r²SCAN+rVV10", "starting_structure": "a calculated one from the Open Quantum Materials Database"}, "ground_state": {"method": "r²SCAN+rVV10", "program": "dft", "energy_above_hull_meV_per_atom": 0, "band_gap_eV": 1.38, "magnetic_order": "none"}, "notes_on_the_results": {"notes": ["With 2% less and more volume (steps of 0.02 in ln V), and the shape and atoms relaxed, the pressure changes by +0.38 and −0.35 GPa, which is a bulk modulus of 18.3 GPa. Each 1% of volume changes a by 0.44% and c by 0.12%.", "The r²SCAN+rVV10 gap changes by −19 meV when squeezed and by +18 meV when stretched, so dE/d ln V is 0.92 eV and dE/dP is −50.3 meV per GPa.", "The least direct gap changes by −15 meV when squeezed and by +13 meV when stretched, so its dE/d ln V is 0.70 eV and its dE/dP is −38.4 meV per GPa.", "A slope of under 1 eV in the volume is within the method's error, so even its sign is unsure."]}, "run_times": {"this_property": ["r²SCAN+rVV10 relaxation in a fixed cell, 5 runs (14 atoms, 5×5×5 k-mesh): from 9 s (1 step) to 17 s (4 steps) on 16 vCPUs (Intel Xeon), summing to 62 s.", "r²SCAN+rVV10 single point with band energies, 3 runs (14 atoms, 3×3×3 k-mesh, bands at 32 k-points): 6 to 10 s each on 16 vCPUs (Intel Xeon), summing to 24 s.", "Together these used 23 vCPU-minutes."]}}